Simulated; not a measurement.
{"formula": "ZrAg2Zn", "space_group": "F-43m", "property": "optical response and colour of a metal", "method": {"name": "r²SCAN", "program": "dft", "known_error": "In our tests on 21 metals, its reflectance near 633 nm missed the measured one by 4 percentage points in the median, but by 19 to 28 in copper, TiN and AuAl₂, and in an earlier test by 38 in VN."}, "notes": ["The spectrum is that of independent particles, without local fields or spin–orbit coupling. The free electrons' damping isn't calculated, but taken as 0.1 eV. The transitions between bands are smeared by 0.1 eV, and their lifetimes, which would smooth peaks and dips, are left out.", "A reflectance is a flat surface's at normal incidence, and the colour is that of its mirror reflection in daylight. They and ε are means over polarisations. The film is free-standing and has that mean ε, and the sunlight is AM1.5G. The sphere is far smaller than the wavelength, and a value for a range is a mean over photon energy. The dip is the lowest clear local minimum from 390 to 750 nm, and its place is only rough.", "r²SCAN puts the filled d bands of Ag too high, so any transitions from them begin too low, in a true metal by some tenths of an eV.", "The lowest plasmon is taken as the first energy at which ε₁ rises through zero with an ε₂ under 2, or under 5 if that zero is sharp. The strongest peak of energy loss can lie far higher. Over 8 eV ε₁ often grazes zero, so the plasmon can be many eV wide, and another zero could have counted. Its energy hasn't been tested against measurement."], "structure": {"cell": {"a": 6.539}, "sites": [["Zr", "4a", 0, 0, 0], ["Ag", "4b", 0.5, 0.5, 0.5], ["Ag", "4c", 0.25, 0.25, 0.25], ["Zn", "4d", 0.75, 0.75, 0.75]], "relaxed_in": "r²SCAN", "starting_structure": "a calculated one from the Open Quantum Materials Database"}, "values": {"unscreened_plasma_energy_of_free_electrons_eV": 3.91, "lowest_plasmon_eV": 11.72, "interband_onset_eV": null, "reflectance_percent": {"450 nm": 47, "550 nm": 48, "633 nm": 45, "650 nm": 46}, "permittivity_at_633_nm": {"ε1": 1.4, "ε2": 13}, "dip_in_reflectance": {"wavelength_nm": 400, "reflectance_percent": 29}, "interband_ε2": {"0.5 eV": 32, "0.75 eV": 38, "1 eV": 32, "1.25 eV": 25, "1.5 eV": 20, "2 eV": 13, "3 eV": 6.1, "5 eV": 14}, "colour_CIELAB": {"L*": 75, "a*": -6, "b*": 1, "C*": 6}, "sunlight_absorbed_by_an_opaque_piece_percent": 47, "daylight_through_a_10_nm_film_percent": 29, "absorption_of_a_small_sphere_in_water_um2_per_um3": {"400 to 700 nm": 22, "700 to 1350 nm": 6.5}, "mean_interband_ε2_from_800_to_2500_nm": 30}, "ground_state": {"method": "r²SCAN", "program": "dft", "energy_above_hull_meV_per_atom": 80, "magnetic_order": "none"}, "notes_on_the_results": {"notes": ["The mean ε₁ first rises through zero at 1.88 eV, but with an ε₂ of 13 that is too damped to count as a plasmon. The lowest zero that is sharp, or has little loss, is the plasmon at 11.72 eV.", "Up to 8 eV, the mean ε₂ of the transitions between bands has local peaks of 38 at 0.7 eV, 17 at 2.3 eV, 9.2 at 3.6 eV and 16 at 4.7 eV. It is already over 1 at 0.3 eV, the lowest energy that is looked at, so no onset is given. A clear window, in which it stays under 1 just above the plasmon, is looked for only where the plasmon lies under 5 eV.", "Between 0.5 and 5 eV, a small sphere of it in water absorbs with its most prominent peak at 2.81 eV, where its cross-section for each volume is 42 μm² per μm³ and ε is −1.7 + 6.7i. The sphere's plasmon needs ε₁ near −3.5 and a small ε₂."]}, "run_times": {"this_property": ["r²SCAN single point with independent-particle optics (4 atoms, 1,024 k-points, 59 bands, k·p interpolation between the k-points): 23 s on 4 vCPUs (AMD EPYC)."]}}